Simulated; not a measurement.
{"formula": "Rb3Mg2Br2Cl5", "space_group": "I4/mmm", "property": "relaxed structure and formation energy", "method": {"name": "r²SCAN+rVV10", "program": "dft"}, "notes": ["A learned potential took the relaxation's first steps, and DFT finished it. No distortion of lower symmetry was looked for, except any that an order of spins or orbitals brings, so the crystal may be unstable against one.", "The hull is built from a list of measured and predicted phases of these elements, in the same method. Most of those were relaxed by a learned potential and then loosely by DFT, which in a few left the potential's cell as it was.", "A label such as Rb1 counts that element's sites, in the structure's order.", "The formation energy is relative to bcc Rb, hcp Mg, solid Br₂ and Cl₂ molecules.", "Our list of phases has no other structure of this formula, so none was compared.", "The gap of a halide in r²SCAN+rVV10 is typically 25 to 35% too narrow, by our tests."], "structure": {"cell": {"a": 4.983, "c": 26.717}, "sites": [["Rb", "2a", 0, 0, 0], ["Rb", "4e", 0, 0, 0.1789], ["Mg", "4e", 0, 0, 0.406], ["Br", "4e", 0, 0, 0.3065], ["Cl", "2b", 0, 0, 0.5], ["Cl", "8g", 0, 0.5, 0.0917]], "relaxed_in": "r²SCAN+rVV10", "before_relaxation": {"source": "a calculated one from the Alexandria database", "space_group": "I4/mmm", "cell": {"a": 5.085, "c": 27.284}, "sites": [["Rb", "2a", 0, 0, 0], ["Rb", "4e", 0, 0, 0.1792], ["Mg", "4e", 0, 0, 0.4065], ["Br", "4e", 0, 0, 0.3085], ["Cl", "2b", 0, 0, 0.5], ["Cl", "8g", 0, 0.5, 0.0916]]}}, "values": {"formation_energy_eV_per_atom": -2.203, "energy_above_hull_meV_per_atom": 0, "cohesive_energy_eV_per_atom": 3.51, "band_gap_eV": 5.17, "gap_is_direct": false, "least_direct_gap_eV": 5.29, "density_g_per_cm3": 3.21, "volume_Å3_per_atom": 27.65, "magnetic_order": "none", "dimensions_of_bonding": 3, "is_polar": false, "nearest_neighbours_Å": {"Mg–Cl": 2.49, "Mg–Br": 2.66, "Rb–Cl": 3.41}, "neighbours": {"Rb1": "12 Cl (8 at 3.49 and 4 at 3.52 Å) [RbCl₁₂ cuboctahedron]", "Rb2": "4 Cl at 3.41 Å and 5 Br (1 at 3.41 and 4 at 3.55 Å)", "Mg": "5 Cl (4 at 2.49 and 1 at 2.51 Å) and 1 Br at 2.66 Å [MgCl₅Br octahedron]", "Br": "1 Mg at 2.66 Å and 5 Rb (1 at 3.41 and 4 at 3.55 Å)", "Cl1": "2 Mg at 2.51 Å (180° apart) and 4 Rb at 3.52 Å", "Cl2": "2 Mg at 2.49 Å (177° apart) and 4 Rb (2 at 3.41 and 2 at 3.49 Å)"}, "lowest_mixture_of_other_formulas": [{"formula": "Rb2MgBr2Cl2", "space_group": "I4/mmm", "share_of_atoms": 0.583, "formation_energy_eV_per_atom": -2.127, "structure_is_from": "Alexandria"}, {"formula": "RbMgCl3", "space_group": "P6_3/mmc", "share_of_atoms": 0.417, "formation_energy_eV_per_atom": -2.307, "structure_is_from": "the Materials Project"}], "energy_above_that_mixture_meV_per_atom": -1}, "notes_on_the_results": {"notes": ["Through its 1 Br and 5 Cl, Mg shares corners with 5 Mg (Mg–Cl–Mg 177 to 180°). That count leaves out Rb.", "The relaxed crystal is itself among the listed phases, one from Alexandria.", "No moments survive from a start with parallel spins.", "The band gap is indirect, from the zone-boundary point k = (0.5, 0.5, 0) to Γ. The least direct gap lies at Γ. Here k is in the reciprocal axes of the conventional cell."], "on_the_method": {"known_error": "On compounds with a large volume per atom in our tests, it missed measured formation enthalpies by 0.06 eV per atom and volumes by 1.7% on average. Its competing phases and elements may have used any of our builds. Put on one zero, their energies agreed within 0.13 meV per atom in nine of ten, but about one magnetic run in fifty ended in another state."}}, "run_times": {"relaxation_and_ground_state": ["The learned potential PET-MAD, first guess at the structure, which DFT may not use (12 atoms): 12 s on 4 vCPUs (Intel Xeon).", "r²SCAN+rVV10 single point, 2 runs (12 atoms): 16 s (25 k-points, spin-polarised) and 18 s (128 k-points) on 4 vCPUs (Intel Xeon).", "r²SCAN+rVV10 relaxation (12 atoms, 25 k-points, 5 steps): 17 s on 4 vCPUs (Intel Xeon).", "r²SCAN+rVV10 single point with band energies, 2 runs (12 atoms, 25 k-points): 8 s (bands at 7 k-points) and 21 s (bands at 31 k-points) on 4 vCPUs (Intel Xeon).", "Together these used 6.1 vCPU-minutes."]}}